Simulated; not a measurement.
{"material": "amorphous AlTaO₄ on Si₃Ge", "family": "amorphous insulators on silicon, germanium and other cubic channels", "design": {"channel": "Si3Ge", "host": "Al", "guest": "Ta", "share": 0.5, "nitrogen": 0}, "what": "one periodic stack of amorphous AlTaO₄ and Si₃Ge(001), with two interfaces", "formula": "Al20Ta20Ge24O96Si64", "method": "A stack is periodic, with two abrupt interfaces on Si₃Ge(001), and has no native oxide, interlayer, hydrogen or fixed charge. The insulator has just enough extra anions to take the electrons of the faces' cut bonds. The channel is an unstrained, ordered cell of eight atoms, and not a random alloy. The insulator was melted and quenched between the faces by the learned potential PET-MAD, with every mass set to 25 u, under restraints that keep the channel whole, its back bonds free of anions, the anions apart and the film unpolarised. Then r²SCAN relaxed it for up to about eight steps at one k-point, with the channel's inner planes held, and lined up the two sides by the potentials at their atoms. The insulator's edges are medians over 6 cells of the glass alone, which PET-MAD quenched and r²SCAN relaxed. They are from PBE0 with 1/ε∞ of exact exchange, in one snapshot of PET-MAD's zero-point and 300 K vibrations. The channel's edges are HSE06's at r²SCAN's lattice, with the valence edge raised as spin–orbit coupling raises r²SCAN's. The code is our DFT code, but for the channel's lattice and spin–orbit shift and the glass's ε∞, which are VASP's.", "check_against_measurements": {"summary": "This method failed its check, against internal photoemission from one group on 12 channels and photoemission from seven groups on silicon. Between channels, a change in the insulator's conduction edge over the channel's valence edge was 0.68 eV off (root mean square), where 0.5 was allowed and predicting no change gives 0.70. A change of insulator was 0.69 eV off for electrons, against 0.64, and 0.87 for holes, against 0.92. Without silica, both were about twice as far off as predicting no change. Against internal photoemission, the conduction edges of insulators other than silica lay 0.5 eV too low on silicon, on average, and 0.5 eV too high on germanium. Barriers for holes were 0.7 eV too high on average, and Al₂O₃'s and HfO₂'s on silicon 0.9 to 2.3 eV too high. Nine of the alloy channels weren't compared, SiGe among them. The channel's gap, which the barrier for electrons subtracts, is unchecked, as are the density, the permittivity and the bonds.", "properties": {}}, "caveats": ["The potential feels no long-range field, and it sets where the ions near the interface end up, and so the interface's dipole. Melting eight pairs again in r²SCAN moved their mean barriers by up to 0.7 eV, and the standard errors leave that out.", "A stack has a gap if r²SCAN gives it over 0.3 eV at its one k-point. The others are averaged in, and the mean is unsound if they are the majority.", "By our own rule, a cell is partly crystallised if its cations' strongest Bragg peak is over half a perfect crystal's. Glassy ones have 0.15 to 0.4 of it, and some lie between.", "The hybrid's gaps of these glasses can miss those of real films by about 2 eV either way. Silica's is 9.9 eV against a measured 8.9 (Afanas'ev and Stesmans, 2000)."], "against_photoemission": "This very pair wasn't compared. In the check's Al₂O₃ on Si, the insulator's conduction edge over the channel's valence edge is 1.37 eV below the median of 4 series of measurements (whose values span 0.6 eV), and the barrier for holes is 1.87 eV above the median of 6 series of measurements (whose values span 1.0 eV). In the check's Al₂Hf₂O₇ on Si, the insulator's conduction edge over the channel's valence edge is 0.76 eV below one group's measured value, and the barrier for holes is 1.77 eV above one group's measured value. In the check's AlLaO₃ on Si, the insulator's conduction edge over the channel's valence edge is within 0.1 eV of one group's measured value, and the barrier for holes is 0.36 eV above what follows from that group's gap of the insulator. In the check's Ta₂O₅ on Si, the barrier for holes is 0.53 eV above one group's measured value. This design may miss by another amount.", "this_stack": {"electron_barrier_ev": 1.197, "hole_barrier_ev": 4.25, "r2scan_gap_at_one_k_point_ev": 1.236}, "mean_of_all_stacks": {"electron_barrier_ev": 1.028, "hole_barrier_ev": 4.418, "percent_with_a_gap": 90.0}, "partly_crystallised": false, "strongest_bragg_peak_of_the_cations": 0.192, "mean_atom_of_the_channel_faces": {"bonds_to_insulator_anions": 2.062, "bonds_to_insulator_cations": 0.062, "bonds_along_the_face": 0.0, "share_with_under_four_bonds": 0.0}, "largest_force_left_ev_angstrom": 0.058, "quench_ps": 14.1, "structure_from_learned_potential": {"lattice_angstrom": [[10.99, 0.0, 0.0], [0.0, 10.99, 0.0], [0.0, 0.0, 31.474]], "sites_fractional": [["Si", 0.9778, 0.9742, 0.4332], ["Si", 0.2646, 0.2628, 0.433], ["Si", 0.9661, 0.4778, 0.4399], ["Si", 0.276, 0.7635, 0.4331], ["Si", 0.4729, 0.9733, 0.4322], ["Si", 0.7738, 0.2614, 0.4426], ["Si", 0.4669, 0.4751, 0.4406], ["Si", 0.7675, 0.7718, 0.4383], ["Ge", 0.113, 0.3729, 0.3956], ["Si", 0.3749, 0.1241, 0.3912], ["Ge", 0.1224, 0.8641, 0.3926], ["Si", 0.3815, 0.6211, 0.3926], ["Ge", 0.621, 0.3668, 0.4002], ["Si", 0.8759, 0.1271, 0.3945], ["Ge", 0.6218, 0.867, 0.3929], ["Si", 0.8684, 0.6225, 0.3955], ["Si", 0.9979, 0.2471, 0.3493], ["Ge", 0.2459, 0.9985, 0.3488], ["Si", 0.9946, 0.7419, 0.3495], ["Ge", 0.2462, 0.4989, 0.3504], ["Si", 0.5017, 0.2491, 0.3501], ["Ge", 0.7481, 0.0015, 0.3501], ["Si", 0.5003, 0.7449, 0.3482], ["Ge", 0.7428, 0.497, 0.3516], ["Si", 0.1236, 0.1264, 0.3055], ["Si", 0.3764, 0.3736, 0.3055], ["Si", 0.1236, 0.6264, 0.3055], ["Si", 0.3764, 0.8736, 0.3055], ["Si", 0.6236, 0.1264, 0.3055], ["Si", 0.8764, 0.3736, 0.3055], ["Si", 0.6236, 0.6264, 0.3055], ["Si", 0.8764, 0.8736, 0.3055], ["Si", 0.9986, 0.0014, 0.2628], ["Si", 0.2514, 0.2486, 0.2628], ["Si", 0.9986, 0.5014, 0.2628], ["Si", 0.2514, 0.7486, 0.2628], ["Si", 0.4986, 0.0014, 0.2628], ["Si", 0.7514, 0.2486, 0.2628], ["Si", 0.4986, 0.5014, 0.2628], ["Si", 0.7514, 0.7486, 0.2628], ["Ge", 0.1236, 0.3736, 0.2192], ["Si", 0.3764, 0.1264, 0.2192], ["Ge", 0.1236, 0.8736, 0.2192], ["Si", 0.3764, 0.6264, 0.2192], ["Ge", 0.6236, 0.3736, 0.2192], ["Si", 0.8764, 0.1264, 0.2192], ["Ge", 0.6236, 0.8736, 0.2192], ["Si", 0.8764, 0.6264, 0.2192], ["Si", 0.9986, 0.2486, 0.1746], ["Ge", 0.2514, 0.0014, 0.1746], ["Si", 0.9986, 0.7486, 0.1746], ["Ge", 0.2514, 0.5014, 0.1746], ["Si", 0.4986, 0.2486, 0.1746], ["Ge", 0.7514, 0.0014, 0.1746], ["Si", 0.4986, 0.7486, 0.1746], ["Ge", 0.7514, 0.5014, 0.1746], ["Si", 0.1236, 0.1264, 0.1309], ["Si", 0.3764, 0.3736, 0.1309], ["Si", 0.1236, 0.6264, 0.1309], ["Si", 0.3764, 0.8736, 0.1309], ["Si", 0.6236, 0.1264, 0.1309], ["Si", 0.8764, 0.3736, 0.1309], ["Si", 0.6236, 0.6264, 0.1309], ["Si", 0.8764, 0.8736, 0.1309], ["Si", 0.9962, 0.0076, 0.0857], ["Si", 0.253, 0.2446, 0.0878], ["Si", 1.0, 0.5009, 0.0891], ["Si", 0.2423, 0.7545, 0.0888], ["Si", 0.5002, 0.0015, 0.086], ["Si", 0.7473, 0.2497, 0.0886], ["Si", 0.4991, 0.5045, 0.0884], ["Si", 0.74, 0.7564, 0.0895], ["Ge", 0.1216, 0.3673, 0.0467], ["Si", 0.3778, 0.1257, 0.0414], ["Ge", 0.1179, 0.8741, 0.0414], ["Si", 0.3713, 0.6338, 0.0483], ["Ge", 0.6238, 0.3756, 0.0453], ["Si", 0.8729, 0.14, 0.0421], ["Ge", 0.6169, 0.8706, 0.0398], ["Si", 0.8664, 0.6298, 0.0516], ["Si", 0.9963, 0.2646, 0.9966], ["Ge", 0.2651, 0.9819, 0.9949], ["Si", 0.9664, 0.7573, 0.0054], ["Ge", 0.2711, 0.4817, 0.006], ["Si", 0.483, 0.2754, 0.0013], ["Ge", 0.777, 0.9804, 0.9986], ["Si", 0.4654, 0.7604, 0.9994], ["Ge", 0.7673, 0.495, 0.0019], ["O", 0.9086, 0.4074, 0.9854], ["Al", 0.7451, 0.9865, 0.69], ["O", 0.7503, 0.6282, 0.6488], ["O", 0.4902, 0.0178, 0.5593], ["O", 0.2119, 0.5359, 0.6404], ["O", 0.273, 0.4177, 0.5361], ["Al", 0.2177, 0.5031, 0.5827], ["Ta", 0.4927, 0.1741, 0.6929], ["O", 0.7035, 0.9388, 0.8595], ["O", 0.3751, 0.8658, 0.9815], ["O", 0.1204, 0.6212, 0.5602], ["O", 0.9935, 0.7228, 0.6328], ["O", 0.0338, 0.7961, 0.5193], ["O", 0.5021, 0.5257, 0.4881], ["Ta", 0.0389, 0.4951, 0.9472], ["O", 0.2137, 0.912, 0.8585], ["Al", 0.7354, 0.8008, 0.5353], ["O", 0.6786, 0.0668, 0.7818], ["O", 0.0626, 0.3098, 0.9468], ["O", 0.5562, 0.2395, 0.9585], ["O", 0.33, 0.1881, 0.5767], ["Al", 0.4977, 0.5827, 0.7253], ["Ta", 0.9993, 0.2526, 0.5931], ["O", 0.539, 0.0185, 0.4755], ["O", 0.9495, 0.1073, 0.899], ["O", 0.8033, 0.2902, 0.7188], ["O", 0.3856, 0.1908, 0.9019], ["O", 0.9915, 0.3442, 0.8512], ["O", 0.8754, 0.9745, 0.6566], ["O", 0.4893, 0.2383, 0.5098], ["O", 0.0571, 0.6377, 0.715], ["O", 0.7762, 0.5114, 0.8395], ["O", 0.5345, 0.7106, 0.6909], ["O", 0.2064, 0.5181, 0.9544], ["Al", 0.1389, 0.9139, 0.81], ["O", 0.3396, 0.5605, 0.7213], ["Al", 0.4709, 0.1419, 0.6003], ["O", 0.6083, 0.4763, 0.7086], ["O", 0.8618, 0.0631, 0.7275], ["O", 0.7967, 0.7647, 0.7942], ["Ta", 0.499, 0.6123, 0.541], ["O", 0.2304, 0.6928, 0.4745], ["Al", 0.3989, 0.8878, 0.551], ["O", 0.0092, 0.6498, 0.9731], ["O", 0.0189, 0.5452, 0.4808], ["O", 0.0398, 0.0163, 0.4782], ["O", 0.4397, 0.7595, 0.5214], ["O", 0.3582, 0.3735, 0.4488], ["Al", 0.0048, 0.7311, 0.5747], ["O", 0.869, 0.8794, 0.4455], ["O", 0.0316, 0.897, 0.5871], ["O", 0.6166, 0.1994, 0.5759], ["O", 0.8099, 0.5349, 0.75], ["O", 0.9936, 0.5442, 0.895], ["Ta", 0.4742, 0.8578, 0.6534], ["O", 0.5277, 0.4543, 0.9094], ["O", 0.7077, 0.3528, 0.6395], ["Al", 0.0953, 0.1436, 0.9316], ["Al", 0.6968, 0.7464, 0.687], ["Al", 0.9357, 0.4911, 0.8465], ["O", 0.1052, 0.3784, 0.5915], ["O", 0.8516, 0.736, 0.7086], ["Al", 0.1137, 0.2583, 0.7497], ["O", 0.3772, 0.3711, 0.9878], ["O", 0.7286, 0.1915, 0.4859], ["Ta", 0.09, 0.966, 0.5329], ["Ta", 0.5223, 0.2901, 0.8998], ["O", 0.4537, 0.9369, 0.8918], ["Ta", 0.8055, 0.1881, 0.7694], ["Al", 0.9833, 0.0772, 0.6882], ["Ta", 0.3296, 0.2645, 0.5247], ["O", 0.994, 0.5754, 0.8041], ["O", 0.732, 0.548, 0.9517], ["Al", 0.6982, 0.3388, 0.5849], ["O", 0.8513, 0.306, 0.5717], ["Ta", 0.6826, 0.8954, 0.7896], ["O", 0.031, 0.815, 0.7881], ["Al", 0.9934, 0.8811, 0.6406], ["Ta", 0.1885, 0.53, 0.6974], ["Ta", 0.7743, 0.0744, 0.8882], ["Ta", 0.3938, 0.2315, 0.7958], ["Ta", 0.7636, 0.4261, 0.6872], ["O", 0.6986, 0.3159, 0.7901], ["O", 0.2267, 0.0333, 0.9411], ["O", 0.3818, 0.5686, 0.5779], ["O", 0.6241, 0.7211, 0.5684], ["O", 0.0921, 0.9408, 0.6785], ["O", 0.9734, 0.2477, 0.7779], ["O", 0.3595, 0.0891, 0.7211], ["O", 0.6467, 0.1121, 0.6917], ["O", 0.655, 0.8762, 0.6532], ["O", 0.2304, 0.2, 0.4793], ["O", 0.8804, 0.8597, 0.9835], ["Al", 0.7297, 0.6203, 0.5933], ["O", 0.6045, 0.704, 0.8874], ["O", 0.68, 0.8763, 0.7293], ["O", 0.4619, 0.0327, 0.6463], ["O", 0.4704, 0.3197, 0.8372], ["O", 0.5113, 0.6625, 0.9666], ["O", 0.8702, 0.3705, 0.455], ["O", 0.1165, 0.1222, 0.7201], ["O", 0.719, 0.7362, 0.4851], ["O", 0.2342, 0.2765, 0.7867], ["O", 0.0438, 0.1237, 0.9843], ["O", 0.0577, 0.1241, 0.5575], ["Ta", 0.6926, 0.4878, 0.7893], ["O", 0.6546, 0.4923, 0.5697], ["O", 0.2387, 0.9007, 0.7665], ["Al", 0.5628, 0.8399, 0.8689], ["O", 0.5404, 0.8417, 0.8117], ["Ta", 0.0184, 0.1791, 0.842], ["O", 0.1416, 0.3783, 0.7149], ["O", 0.3649, 0.8783, 0.4455], ["O", 0.9212, 0.4793, 0.6697], ["O", 0.2535, 0.9424, 0.5355], ["O", 0.8455, 0.7077, 0.5657], ["Ta", 0.6202, 0.0954, 0.5212], ["Al", 0.9281, 0.6358, 0.6728], ["Al", 0.1075, 0.6546, 0.5044], ["O", 0.0834, 0.0603, 0.8059], ["O", 0.3746, 0.0843, 0.8239], ["O", 0.4647, 0.2587, 0.6443], ["O", 0.7243, 0.9612, 0.5343], ["O", 0.3314, 0.8612, 0.6871], ["O", 0.6714, 0.2084, 0.8838], ["O", 0.8476, 0.1282, 0.8304], ["O", 0.4844, 0.2677, 0.745], ["Al", 0.5969, 0.5953, 0.9259], ["O", 0.9902, 0.19, 0.6477], ["O", 0.1596, 0.1596, 0.8791], ["Ta", 0.3174, 0.0312, 0.882], ["Ta", 0.2319, 0.976, 0.7161], ["Ta", 0.9374, 0.692, 0.767], ["O", 0.5517, 0.5802, 0.7789], ["O", 0.746, 0.0281, 0.9442], ["O", 0.4082, 0.8207, 0.6028]]}, "structure_after_r2scan": {"lattice_angstrom": [[10.99, 0.0, 0.0], [0.0, 10.99, 0.0], [0.0, 0.0, 31.474]], "sites_fractional": [["Si", 0.9804, 0.9734, 0.432], ["Si", 0.2695, 0.264, 0.4323], ["Si", 0.9715, 0.4806, 0.4384], ["Si", 0.2819, 0.7646, 0.4328], ["Si", 0.4766, 0.9745, 0.4307], ["Si", 0.7811, 0.2642, 0.44], ["Si", 0.4719, 0.4762, 0.4394], ["Si", 0.7714, 0.7717, 0.4374], ["Ge", 0.1169, 0.3734, 0.3954], ["Si", 0.3783, 0.1255, 0.3908], ["Ge", 0.1253, 0.863, 0.3926], ["Si", 0.3848, 0.622, 0.3922], ["Ge", 0.6239, 0.3669, 0.3996], ["Si", 0.8807, 0.1273, 0.3936], ["Ge", 0.6245, 0.8666, 0.3924], ["Si", 0.8721, 0.6238, 0.395], ["Si", 0.0004, 0.2487, 0.3486], ["Ge", 0.2476, 0.9994, 0.3486], ["Si", 0.9963, 0.7431, 0.3488], ["Ge", 0.2487, 0.5002, 0.3499], ["Si", 0.5032, 0.2503, 0.3493], ["Ge", 0.7503, 0.0025, 0.3495], ["Si", 0.5015, 0.7456, 0.3475], ["Ge", 0.7453, 0.4985, 0.351], ["Si", 0.1236, 0.1264, 0.3055], ["Si", 0.3764, 0.3736, 0.3055], ["Si", 0.1236, 0.6264, 0.3055], ["Si", 0.3764, 0.8736, 0.3055], ["Si", 0.6236, 0.1264, 0.3055], ["Si", 0.8764, 0.3736, 0.3055], ["Si", 0.6236, 0.6264, 0.3055], ["Si", 0.8764, 0.8736, 0.3055], ["Si", 0.9986, 0.0014, 0.2628], ["Si", 0.2514, 0.2486, 0.2628], ["Si", 0.9986, 0.5014, 0.2628], ["Si", 0.2514, 0.7486, 0.2628], ["Si", 0.4986, 0.0014, 0.2628], ["Si", 0.7514, 0.2486, 0.2628], ["Si", 0.4986, 0.5014, 0.2628], ["Si", 0.7514, 0.7486, 0.2628], ["Ge", 0.1236, 0.3736, 0.2192], ["Si", 0.3764, 0.1264, 0.2192], ["Ge", 0.1236, 0.8736, 0.2192], ["Si", 0.3764, 0.6264, 0.2192], ["Ge", 0.6236, 0.3736, 0.2192], ["Si", 0.8764, 0.1264, 0.2192], ["Ge", 0.6236, 0.8736, 0.2192], ["Si", 0.8764, 0.6264, 0.2192], ["Si", 0.9986, 0.2486, 0.1746], ["Ge", 0.2514, 0.0014, 0.1746], ["Si", 0.9986, 0.7486, 0.1746], ["Ge", 0.2514, 0.5014, 0.1746], ["Si", 0.4986, 0.2486, 0.1746], ["Ge", 0.7514, 0.0014, 0.1746], ["Si", 0.4986, 0.7486, 0.1746], ["Ge", 0.7514, 0.5014, 0.1746], ["Si", 0.1236, 0.1264, 0.1309], ["Si", 0.3764, 0.3736, 0.1309], ["Si", 0.1236, 0.6264, 0.1309], ["Si", 0.3764, 0.8736, 0.1309], ["Si", 0.6236, 0.1264, 0.1309], ["Si", 0.8764, 0.3736, 0.1309], ["Si", 0.6236, 0.6264, 0.1309], ["Si", 0.8764, 0.8736, 0.1309], ["Si", 0.9981, 0.0071, 0.0856], ["Si", 0.2539, 0.2449, 0.088], ["Si", 0.0013, 0.5, 0.0896], ["Si", 0.2441, 0.7533, 0.0885], ["Si", 0.5016, 0.0013, 0.0862], ["Si", 0.7485, 0.2487, 0.0884], ["Si", 0.5005, 0.5044, 0.0886], ["Si", 0.7413, 0.7558, 0.0896], ["Ge", 0.1251, 0.3702, 0.0464], ["Si", 0.3812, 0.1279, 0.0418], ["Ge", 0.1212, 0.875, 0.0408], ["Si", 0.3753, 0.6346, 0.0481], ["Ge", 0.6279, 0.3787, 0.045], ["Si", 0.8779, 0.1428, 0.042], ["Ge", 0.6212, 0.8735, 0.0397], ["Si", 0.8708, 0.6307, 0.0525], ["Si", 0.0041, 0.2651, 0.9961], ["Ge", 0.2719, 0.9834, 0.9964], ["Si", 0.9685, 0.7584, 0.006], ["Ge", 0.2759, 0.4837, 0.0059], ["Si", 0.4857, 0.2783, 0.0022], ["Ge", 0.7827, 0.9835, 0.9996], ["Si", 0.4707, 0.7631, 0.0001], ["Ge", 0.7752, 0.4975, 0.0029], ["O", 0.9141, 0.4069, 0.9848], ["Al", 0.7549, 0.9893, 0.6904], ["O", 0.765, 0.631, 0.6481], ["O", 0.5007, 0.0217, 0.5571], ["O", 0.2247, 0.5351, 0.6385], ["O", 0.2884, 0.4251, 0.5338], ["Al", 0.2315, 0.5061, 0.5806], ["Ta", 0.5028, 0.1831, 0.6899], ["O", 0.7211, 0.9445, 0.8594], ["O", 0.3796, 0.8675, 0.9814], ["O", 0.1297, 0.6221, 0.5592], ["O", 0.0053, 0.7271, 0.6312], ["O", 0.0448, 0.7965, 0.5177], ["O", 0.5109, 0.5284, 0.4866], ["Ta", 0.0424, 0.4988, 0.947], ["O", 0.2368, 0.9189, 0.8562], ["Al", 0.745, 0.8024, 0.534], ["O", 0.6936, 0.0683, 0.782], ["O", 0.069, 0.3115, 0.9463], ["O", 0.5618, 0.2428, 0.9594], ["O", 0.3442, 0.1952, 0.5743], ["Al", 0.5121, 0.5833, 0.7226], ["Ta", 0.0141, 0.2549, 0.5913], ["O", 0.548, 0.0186, 0.4735], ["O", 0.9612, 0.1132, 0.8981], ["O", 0.8229, 0.2911, 0.7169], ["O", 0.3966, 0.1974, 0.9013], ["O", 0.0014, 0.3495, 0.8498], ["O", 0.8839, 0.9794, 0.6559], ["O", 0.5009, 0.2396, 0.5066], ["O", 0.0725, 0.6377, 0.7127], ["O", 0.7879, 0.5153, 0.8364], ["O", 0.55, 0.7109, 0.6892], ["O", 0.2092, 0.521, 0.9546], ["Al", 0.1617, 0.9207, 0.8078], ["O", 0.3543, 0.5597, 0.7188], ["Al", 0.4861, 0.147, 0.597], ["O", 0.6214, 0.4713, 0.7079], ["O", 0.8719, 0.0651, 0.727], ["O", 0.8285, 0.7791, 0.7935], ["Ta", 0.5109, 0.6159, 0.5393], ["O", 0.2417, 0.6926, 0.4748], ["Al", 0.4096, 0.8919, 0.5493], ["O", 0.0107, 0.6524, 0.9727], ["O", 0.0258, 0.5458, 0.4798], ["O", 0.0459, 0.0162, 0.4767], ["O", 0.4537, 0.764, 0.5201], ["O", 0.3627, 0.3748, 0.4493], ["Al", 0.0153, 0.7347, 0.5728], ["O", 0.8709, 0.8811, 0.4459], ["O", 0.0369, 0.9006, 0.5849], ["O", 0.6306, 0.2036, 0.5729], ["O", 0.8224, 0.5399, 0.7476], ["O", 0.0003, 0.5482, 0.8943], ["Ta", 0.4885, 0.8637, 0.6516], ["O", 0.5414, 0.4615, 0.9107], ["O", 0.7246, 0.353, 0.6379], ["Al", 0.1066, 0.148, 0.9312], ["Al", 0.711, 0.7493, 0.6868], ["Al", 0.9468, 0.4965, 0.8455], ["O", 0.1235, 0.3775, 0.5891], ["O", 0.8684, 0.7407, 0.7074], ["Al", 0.1246, 0.2607, 0.7494], ["O", 0.3807, 0.3727, 0.9864], ["O", 0.7399, 0.1929, 0.4839], ["Ta", 0.0997, 0.9677, 0.5309], ["Ta", 0.5343, 0.2977, 0.9015], ["O", 0.4725, 0.9444, 0.8923], ["Ta", 0.8175, 0.1909, 0.7692], ["Al", 0.9907, 0.0817, 0.6869], ["Ta", 0.3422, 0.2706, 0.5219], ["O", 0.0069, 0.5777, 0.8025], ["O", 0.7433, 0.5536, 0.9526], ["Al", 0.7131, 0.3411, 0.5829], ["O", 0.8667, 0.3102, 0.5704], ["Ta", 0.7014, 0.8982, 0.7901], ["O", 0.0714, 0.8093, 0.7825], ["Al", 0.0001, 0.8858, 0.6384], ["Ta", 0.2028, 0.529, 0.6955], ["Ta", 0.7864, 0.0821, 0.8888], ["Ta", 0.4001, 0.2419, 0.7988], ["Ta", 0.7798, 0.426, 0.6859], ["O", 0.7074, 0.3196, 0.7861], ["O", 0.2389, 0.0365, 0.9409], ["O", 0.3942, 0.5754, 0.577], ["O", 0.6348, 0.7238, 0.5682], ["O", 0.1009, 0.9446, 0.6759], ["O", 0.9851, 0.2503, 0.7772], ["O", 0.3508, 0.1102, 0.704], ["O", 0.6533, 0.1123, 0.6941], ["O", 0.6696, 0.8787, 0.6533], ["O", 0.2377, 0.2013, 0.4791], ["O", 0.8824, 0.8607, 0.9838], ["Al", 0.7411, 0.623, 0.5924], ["O", 0.6226, 0.7098, 0.888], ["O", 0.694, 0.8766, 0.7297], ["O", 0.4843, 0.0374, 0.6427], ["O", 0.48, 0.3342, 0.8384], ["O", 0.5187, 0.6702, 0.9657], ["O", 0.8738, 0.3747, 0.4535], ["O", 0.119, 0.1247, 0.7202], ["O", 0.7244, 0.7343, 0.4846], ["O", 0.2343, 0.2742, 0.7902], ["O", 0.0534, 0.1248, 0.9833], ["O", 0.0691, 0.1254, 0.5562], ["Ta", 0.7043, 0.4916, 0.7864], ["O", 0.6679, 0.4944, 0.5688], ["O", 0.2658, 0.9372, 0.7657], ["Al", 0.5819, 0.8463, 0.8698], ["O", 0.5606, 0.8426, 0.8125], ["Ta", 0.0314, 0.1843, 0.8415], ["O", 0.1589, 0.3776, 0.7141], ["O", 0.368, 0.8818, 0.4456], ["O", 0.9359, 0.482, 0.6682], ["O", 0.2632, 0.9437, 0.5349], ["O", 0.8558, 0.7098, 0.5644], ["Ta", 0.6311, 0.0972, 0.5182], ["Al", 0.9405, 0.6392, 0.671], ["Al", 0.1163, 0.6538, 0.5031], ["O", 0.0759, 0.0514, 0.8074], ["O", 0.3919, 0.0939, 0.825], ["O", 0.4844, 0.2663, 0.6406], ["O", 0.734, 0.9622, 0.5326], ["O", 0.3494, 0.8689, 0.6866], ["O", 0.6813, 0.2157, 0.8849], ["O", 0.8554, 0.1425, 0.8307], ["O", 0.4826, 0.2592, 0.7457], ["Al", 0.6095, 0.6028, 0.9271], ["O", 0.0026, 0.1917, 0.6457], ["O", 0.1713, 0.1626, 0.8784], ["Ta", 0.3331, 0.0355, 0.8842], ["Ta", 0.2405, 0.9856, 0.7119], ["Ta", 0.9609, 0.6966, 0.7649], ["O", 0.5649, 0.5862, 0.7761], ["O", 0.7572, 0.0344, 0.9442], ["O", 0.4175, 0.8269, 0.6017]]}, "definitions": "The barrier for holes is the channel's valence edge less the insulator's, and that for electrons is the insulator's conduction edge less the channel's. By our own rule, the glass's valence edge passes over one filled level for every 20 anions, which in oxides usually puts it 0.2 to 0.7 eV under the highest, and with nitrogen can put it further. Its conduction edge passes over up to as many empty levels that are spread over fewer than ten atoms.", "run_times": ["r²SCAN and HSE06 on the channel's crystal in our DFT code (8 atoms): 120 s on 16 vCPUs (Intel Xeon).", "melt, quench and vibrations of the glass with PET-MAD, 6 runs (108 atoms): 1,697 to 1,790 s each on 4 vCPUs (AMD EPYC).", "r²SCAN relaxation of the glass in our DFT code, 6 runs (108 atoms): 125 to 575 s each on 16 vCPUs (AMD EPYC).", "levels of the glass in our DFT code, once with HSE06 and twice with dielectric-dependent PBE0, 6 runs (108 atoms): 189 to 618 s each on 16 vCPUs (AMD EPYC, Intel Xeon).", "melt and quench of the insulator on the channel with PET-MAD, 10 runs (224 atoms): 585 to 1,493 s each on 16 vCPUs (AMD EPYC, Intel Xeon).", "r²SCAN relaxation of the stack in our DFT code, 10 runs (224 atoms): 137 to 321 s each on 16 vCPUs (AMD EPYC, Intel Xeon)."]}